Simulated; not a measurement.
{"formula": "BiMnO3", "space_group": "C2/c", "property": "lattice thermal conductivity", "of": {"temperature_K": 600}, "method": {"name": "the phonons' Boltzmann equation with three-phonon, four-phonon and isotope scattering but none by spins, and wave-like tunnelling between branches, on forces from r²SCAN+U", "program": "The DFT code, phono3py 4.13 and FourPhonon 1.3, with our own scripts for the force constants", "known_error": "In our tests near 300 K, some in PBEsol, crystals that were too anharmonic for this method or had imaginary modes came out at 0.3 to 4 times the measured value."}, "notes": ["The crystal is taken as perfectly ordered, and any mixing of its elements on one kind of site, as in a solid solution, would usually lower the conductivity, and greatly if their masses differ widely.", "The forces are those of the ferromagnetic state that was calculated, at 0 K. Heat that the spins carry is left out, and so is their scattering of phonons. That scattering would lower the lattice's part, above all where the spins are disordered. In our test at 300 K, MnF₂, MnO and MnTe, and NiO and Fe₂O₃ with a U, came out at 0.7 to 1.4 times their measured conductivities, but Cr₂O₃ at 3.4 times.", "An element's sites are numbered in the order in which the structure lists them.", "Wavevectors q are in the reciprocal axes of the conventional cell.", "The vibrations are calculated without spin–orbit coupling, which can shift them with such heavy atoms.", "The remaining notes are on the crystal's structure and ground state.", "In our tests on oxides, the gap in r²SCAN with a U missed measured ones by 0.5 eV on average, and was about as often too wide as too narrow.", "r²SCAN+U can choose the wrong magnetic order, or give one to a crystal that really has none."], "caution": "Some of these results are doubtful; see the notes after them.", "structure": {"cell": {"a": 9.583, "b": 5.634, "c": 9.891, "beta": 110.74}, "sites": [["Bi", "8f", 0.1366, 0.2161, 0.6261], ["Mn", "4c", 0.25, 0.25, 0], ["Mn", "4e", 0, 0.2133, 0.25], ["O", "8f", 0.0981, 0.1732, 0.0812], ["O", "8f", 0.147, 0.0453, 0.8358], ["O", "8f", 0.1465, 0.4325, 0.3684]], "relaxed_in": "r²SCAN+U (U = 1.7 eV on Mn)", "starting_structure": "a calculated one from the Materials Project"}, "values": {"conductivity_W_per_m_K": null}, "ground_state": {"method": "r²SCAN+U", "program": "dft", "energy_above_hull_meV_per_atom": 23, "magnetic_order": "ferromagnetic"}, "notes_on_the_results": {"notes": ["The conductivity isn't settled, since at 600 K the calculated widths of its phonons are on average 8.2% of their frequencies, and we trust this perturbation theory only up to 8%. The fitted force constants give no imaginary phonon.", "The solution itself came to 1.52 W/(m K), as a mean over directions. That and the figures below may be far off, and count as no values. In our tests, crystals that were too anharmonic mostly came out at 0.4 to 0.9 times their measured conductivities, but CuI at 4 times. The force constants were fitted to the forces in 70 randomly displaced supercells, with Born charges found by perturbation theory with PBEsol+U, on the crystal as relaxed in that, with a U of 3.9 eV on Mn.", "By direction, the solution came to 1.58 W/(m K) along a, 1.43 along b and 1.40 along c, and its principal values are 1.34, 1.43 and 1.77. The lowest lies 21° from c.", "The heat capacity is 3.15 MJ/(m³ K). In displacements as large as classical thermal motion's, the cubic forces are 22% of the harmonic ones. The strongest bonds set that figure, which says little of a loosely held atom. Over all the modes, most of which carry little heat, the phonons' widths are on average 8.2% of their frequencies. Four-phonon collisions make 22% of the scattering of those that carry the heat.", "Half of the heat is carried by phonons below 48 cm⁻¹, and nine tenths below 277, in a spectrum that reaches 596. Half is carried by free paths of over 6.3 nm, in modes that hold 0.73% of the heat capacity. Half is carried by phonons that are faster than 2.1 km/s, and half by those that live longer than 3.0 ps. These medians follow whichever modes still carry the heat, so more scattering can raise them.", "By frequency, in steps of 50 cm⁻¹ from zero, the shares of the heat are 53, 20, 7, 5, 4, 2, 2, 2 and 2%, with 4% above 450. By branch, counted from the lowest at each wavevector, the first 6 carry 19, 28, 10, 4, 4 and 1%, and the other 54 together 33%.", "These are the 8 modes with the largest shares of the heat on this mesh of 350 wavevectors, each with its number of equivalent wavevectors, its frequency, speed and lifetime, and their joint share: branch 2 at q = (0, 1/7, 0), ×2, 24 cm⁻¹, 2.7 km/s, 20 ps, 3.5%; branch 2 at q = (1/5, 1/7, 0), ×4, 29 cm⁻¹, 2.4 km/s, 13 ps, 2.8%; branch 2 at q = (1/5, 0, −1/5), ×2, 24 cm⁻¹, 2.9 km/s, 15 ps, 2.6%; branch 2 at q = (1/5, 0, 0), ×2, 20 cm⁻¹, 2.7 km/s, 18 ps, 2.5%; branch 3 at q = (0, 1/7, 0), ×2, 34 cm⁻¹, 3.6 km/s, 7.1 ps, 2.3%; branch 1 at q = (0, 1/7, 1/5), ×4, 29 cm⁻¹, 2.4 km/s, 11 ps, 2.3%; branch 3 at q = (0, 0, 1/5), ×2, 36 cm⁻¹, 4.5 km/s, 6.0 ps, 2.3%; branch 1 at q = (1/5, 0, −1/5), ×2, 21 cm⁻¹, 2.6 km/s, 16 ps, 2.1%. The modes nearest Γ also stand for the longer waves that the mesh misses, so their shares, and those of the lowest frequencies, depend on the mesh. The four-phonon rates are sampled at random, so the lifetime and share of a mode that is scattered mostly that way can be far off.", "It would be 18% higher without four-phonon scattering, the same with one isotope of each element, and the same by relaxation times, which treat every collision as resisting the flow. Tunnelling between modes gives 47% of it, or 0.71 W/(m K), which is left out of the shares of the heat above. Our own correction for the longest sound waves, which phono3py's mesh samples poorly, gives 8% of the conductivity. In grains of 100 nm, whose walls scatter every phonon, it is 1.41 W/(m K), or 93% as much. That includes 0.71 W/(m K) of tunnelling, which was calculated again with the walls' scattering added to the modes' widths. Of the heat in those grains, tunnelling aside, half is carried below 54 cm⁻¹ and nine tenths below 319, and the lowest three branches carry 52%. With tunnelling, the conductivity within such a grain is 1.47 W/(m K) along a, 1.32 along b and 1.32 along c. Tunnelling isn't calculated again for the mean values without four-phonon scattering and with one isotope of each element, but is held at 0.71 W/(m K).", "By the fitted force constants, the lowest optical mode at Γ is 44 cm⁻¹, with 77% of its kinetic energy on Bi and 15% on O (10% on O3); and the lowest mode of the waves that double the cell, at the zone-boundary point q = (1, 0, 0), is 30 cm⁻¹, with 72% of its kinetic energy on O (32% on O2 and 22% on O3) and 23% on Bi. Under 40 cm⁻¹ the fit can be off by tens of cm⁻¹, and can hide a weak instability. A mode can be low because its atoms are heavy, so these shares needn't show which atom is held most loosely.", "At 600 K its phonons are strongly damped. Heat then also shifts their frequencies, which is left out, and can change the value by a third or more.", "A separate calculation of its harmonic spectrum, by frozen waves, found no imaginary mode at its own wavevectors.", "The remaining notes are on the crystal's structure and ground state.", "The crystal's relaxation began in space group Cc with 20 atoms in the primitive cell, and ended within 0.03 Å of the higher symmetry of space group C2/c."]}, "run_times": {"this_property": ["Drawing of randomly displaced supercells: 3 s on 4 vCPUs (AMD EPYC).", "r²SCAN+U single point, 74 runs (spin-polarised): from 34 s (60 atoms, 3×3×3 k-mesh) to 23 min (100 atoms, 48 k-points) on 16 vCPUs, summing to 4.7 h.", "PBEsol+U single point, 4 runs (20 atoms, spin-polarised): from 17 s (24 k-points, light settings) to 32 s (32 k-points) on 4 vCPUs (Intel Xeon), summing to 89 s.", "PBEsol+U single point (20 atoms, 192 k-points, spin-polarised): 14 s on 16 vCPUs (AMD EPYC).", "PBEsol+U search for the lowest filling of the orbitals, 2 runs (20 atoms, 15 k-points, spin-polarised, light settings): 20 s to 1.7 min each on 4 vCPUs (Intel Xeon).", "PBEsol+U relaxation, 2 runs (20 atoms, spin-polarised): 13 s (160 k-points, 2 steps) and 76 s (75 k-points, 9 steps) on 16 vCPUs.", "PBEsol+U single point with band energies, 3 runs (20 atoms, 160 k-points, spin-polarised): from 16 s (bands at 47 k-points) to 89 s (bands at 164 k-points) on 16 vCPUs, summing to 2.7 min.", "PBEsol+U DFPT permittivity and Born charges with their ground state (20 atoms, 160 k-points, further k-points of its own for the field's response, spin-polarised): 10 min on 16 vCPUs (Intel Xeon).", "phono3py and FourPhonon, phonon Boltzmann transport with three-phonon scattering and randomly sampled four-phonon processes, after a fit of force constants to given forces (20 atoms, 350 three-phonon q-points): 5.3 min on 16 vCPUs (AMD EPYC).", "Together these used 81 vCPU-hours."]}}